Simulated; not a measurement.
{"material": "amorphous Ba₀.₆Al₀.₄O₀.₇₃N₀.₃₁ on GaN", "family": "amorphous insulators on GaN and silicon carbide", "design": {"channel": "GaN", "host": "Ba", "guest": "Al", "share": 0.4, "nitrogen": 0.3}, "what": "one cell of amorphous Ba₀.₆Al₀.₄O₀.₇₃N₀.₃₁", "formula": "Al20Ba30N16O36", "method": "Quenched from the melt with the learned potential PET-MAD, which also gave the vibrations, and relaxed with its cell in r²SCAN (our DFT code). The gap with vibrations is from one snapshot, so its difference from the gap at rest is noisy. A gap is at Γ. It passes over one filled level for every 20 anions, and up to as many empty ones that are spread over fewer than ten atoms. The optical permittivity is from r²SCAN in VASP.", "check_against_measurements": {"summary": "Barriers for holes were compared with 18 photoemission values from three groups, mostly of simple oxides on GaN. A change of insulator within one group's values was 0.63 eV off, against 1.03 eV for predicting no change, but among the metal oxides alone it was hardly better than predicting no change. Barriers for electrons failed the same check (1.6 eV off, no better than no change), and oxynitrides, the interface's own dipole and the other properties are unchecked.", "properties": {"barrier for holes": {"bar": "missed, with an error in a change of 0.63 eV, where 0.5 was allowed and predicting no change gives 1.03", "least_change_taken_as_resolved": "0.65 eV"}}, "failed": {"barrier for electrons": "an error in a change of 1.63 eV, against a bar of 0.50 and 1.60 for predicting no change"}}, "known_limit": "Against 12 measured cases on GaN and SiC, ten of this method's conduction edges were within about 0.8 eV, as often high as low. MgO's was about 3 eV too low, and that of an oxide of Al and Ti 1.5 eV too high. So a change in the barrier for electrons between insulators was no better than predicting none.", "caveats": ["By our own rule, a cell is partly crystallised if its cations' strongest Bragg peak is over half a perfect crystal's. Glassy ones have 0.15 to 0.4 of it, and some lie between.", "The hybrid's gaps of these glasses can miss those of real films by about 2 eV either way. Silica's is 9.9 eV against a measured 8.9 (Afanas'ev and Stesmans, 2000), and MgO's barriers on GaN are 2.3 eV for holes and 0.1 for electrons, against a measured 1.2 and 2.8 (Supardan and colleagues, 2019)."], "quench_ps": 13.8, "partly_crystallised": false, "gap_ev": {"r2scan": 1.632, "hse06": 2.337, "dielectric_dependent_pbe0": 3.087, "dielectric_dependent_pbe0_with_vibrations": 3.16}, "cations": {"Al": {"anions_around": 3.9, "median_bond_angstrom": 1.833}, "Ba": {"anions_around": 5.167, "median_bond_angstrom": 2.712}}, "largest_force_left_ev_angstrom": 0.293, "structure_from_learned_potential": {"lattice_angstrom": [[12.672, 0.0, 0.0], [0.0, 12.672, 0.0], [0.0, 0.0, 12.672]], "sites_fractional": [["Al", 0.9932, 0.3884, 0.1637], ["O", 0.5214, 0.7498, 0.0877], ["Ba", 0.7511, 0.532, 0.0636], ["Ba", 0.6899, 0.5131, 0.4989], ["Ba", 0.9589, 0.1567, 0.0629], ["O", 0.8077, 0.7276, 0.4639], ["N", 0.1141, 0.4461, 0.12], ["Al", 0.4451, 0.734, 0.4941], ["O", 0.5928, 0.5681, 0.9604], ["O", 0.9552, 0.888, 0.448], ["N", 0.1309, 0.9541, 0.5748], ["Al", 0.2545, 0.9954, 0.2011], ["O", 0.4764, 0.0592, 0.9149], ["N", 0.0201, 0.1657, 0.6801], ["O", 0.3706, 0.0706, 0.2138], ["Al", 0.8962, 0.6551, 0.5521], ["Ba", 0.7011, 0.0532, 0.2879], ["Al", 0.9985, 0.2198, 0.3442], ["Al", 0.2529, 0.6217, 0.8925], ["Al", 0.168, 0.3845, 0.9977], ["N", 0.774, 0.1028, 0.6614], ["Ba", 0.1534, 0.7481, 0.4025], ["O", 0.1196, 0.0503, 0.8291], ["O", 0.4625, 0.784, 0.3629], ["Ba", 0.8834, 0.6547, 0.2837], ["O", 0.8761, 0.3563, 0.093], ["N", 0.1059, 0.2788, 0.9121], ["Ba", 0.3505, 0.501, 0.4474], ["Ba", 0.1578, 0.2646, 0.5415], ["Al", 0.6871, 0.0647, 0.5537], ["N", 0.7986, 0.8749, 0.2799], ["Ba", 0.4779, 0.5749, 0.7474], ["Ba", 0.6689, 0.7779, 0.6162], ["Al", 0.0007, 0.4509, 0.3961], ["Ba", 0.3338, 0.7105, 0.1729], ["Ba", 0.009, 0.9741, 0.2642], ["O", 0.1556, 0.7257, 0.8963], ["Al", 0.0094, 0.8683, 0.5772], ["Al", 0.8068, 0.8733, 0.1325], ["O", 0.4502, 0.8432, 0.5868], ["Al", 0.5006, 0.6761, 0.9701], ["Ba", 0.9196, 0.3934, 0.8627], ["N", 0.0999, 0.1321, 0.394], ["Al", 0.1801, 0.5138, 0.2387], ["O", 0.9401, 0.4649, 0.2687], ["Ba", 0.6182, 0.7173, 0.2623], ["N", 0.3676, 0.6207, 0.9753], ["O", 0.2745, 0.8938, 0.1093], ["Ba", 0.4455, 0.1945, 0.6026], ["Ba", 0.7481, 0.7394, 0.8938], ["Ba", 0.7824, 0.3457, 0.2917], ["O", 0.3462, 0.3563, 0.595], ["N", 0.9646, 0.3183, 0.4495], ["Ba", 0.4303, 0.4523, 0.0804], ["Ba", 0.2816, 0.1392, 0.9632], ["Ba", 0.4865, 0.9515, 0.0797], ["O", 0.2912, 0.3218, 0.0306], ["O", 0.0336, 0.2687, 0.2208], ["N", 0.892, 0.1776, 0.8612], ["Ba", 0.6995, 0.0845, 0.9177], ["Al", 0.8715, 0.1996, 0.7152], ["N", 0.9182, 0.5251, 0.4938], ["N", 0.7117, 0.9173, 0.7934], ["O", 0.7417, 0.9469, 0.496], ["Ba", 0.1093, 0.9056, 0.9787], ["Ba", 0.0171, 0.6297, 0.7611], ["O", 0.7086, 0.531, 0.2891], ["O", 0.0185, 0.7279, 0.5749], ["Ba", 0.2186, 0.4068, 0.7485], ["O", 0.0412, 0.4326, 0.6689], ["Al", 0.8196, 0.9772, 0.7252], ["Al", 0.8213, 0.8605, 0.4181], ["O", 0.5314, 0.7435, 0.8475], ["Al", 0.0664, 0.0238, 0.6965], ["N", 0.589, 0.1207, 0.4732], ["Al", 0.9373, 0.3976, 0.5797], ["O", 0.7914, 0.7342, 0.1039], ["O", 0.2993, 0.1, 0.5041], ["O", 0.3081, 0.6944, 0.503], ["Ba", 0.2389, 0.2532, 0.2334], ["O", 0.1251, 0.6484, 0.2341], ["O", 0.2807, 0.6064, 0.7541], ["Ba", 0.4336, 0.9827, 0.4068], ["O", 0.8787, 0.147, 0.3059], ["O", 0.1693, 0.5058, 0.9166], ["O", 0.1545, 0.0709, 0.134], ["N", 0.9497, 0.9293, 0.6933], ["Ba", 0.5084, 0.9237, 0.7751], ["O", 0.8931, 0.5844, 0.9244], ["N", 0.3247, 0.5025, 0.2421], ["Al", 0.1857, 0.0323, 0.4553], ["O", 0.8473, 0.3306, 0.665], ["O", 0.2171, 0.9481, 0.3358], ["Al", 0.0424, 0.1781, 0.8282], ["O", 0.9332, 0.9167, 0.0838], ["O", 0.7077, 0.9689, 0.0919], ["N", 0.5358, 0.6264, 0.5382], ["Ba", 0.0456, 0.6326, 0.0451], ["O", 0.1368, 0.4667, 0.37], ["Ba", 0.2662, 0.7938, 0.6689], ["Ba", 0.9242, 0.0895, 0.5087], ["O", 0.8221, 0.6506, 0.6692]]}, "structure_after_r2scan": {"lattice_angstrom": [[12.08, 0.763, -0.771], [0.763, 13.031, -0.04], [-0.771, -0.04, 12.502]], "sites_fractional": [["Al", 0.9569, 0.4023, 0.1695], ["O", 0.6261, 0.6993, 0.051], ["Ba", 0.6757, 0.4916, 0.0782], ["Ba", 0.7388, 0.5443, 0.6861], ["Ba", 0.96, 0.1815, 0.0575], ["O", 0.8109, 0.75, 0.4239], ["N", 0.0792, 0.4503, 0.1217], ["Al", 0.452, 0.7037, 0.5103], ["O", 0.6173, 0.585, 0.856], ["O", 0.965, 0.8977, 0.4408], ["N", 0.1475, 0.9541, 0.5905], ["Al", 0.2553, 0.9552, 0.2114], ["O", 0.4724, 0.0733, 0.8994], ["N", 0.0253, 0.1685, 0.6806], ["O", 0.3981, 0.9458, 0.197], ["Al", 0.9002, 0.6752, 0.5291], ["Ba", 0.6842, 0.0797, 0.2421], ["Al", 0.984, 0.2342, 0.3499], ["Al", 0.2844, 0.5953, 0.9157], ["Al", 0.169, 0.375, 0.0298], ["N", 0.7712, 0.1285, 0.6294], ["Ba", 0.1615, 0.7462, 0.3762], ["O", 0.1293, 0.0511, 0.847], ["O", 0.4711, 0.7423, 0.3768], ["Ba", 0.837, 0.6916, 0.2071], ["O", 0.8537, 0.3736, 0.065], ["N", 0.117, 0.2788, 0.9238], ["Ba", 0.3282, 0.4888, 0.4529], ["Ba", 0.1609, 0.2599, 0.5639], ["Al", 0.6874, 0.09, 0.509], ["N", 0.8135, 0.9005, 0.2422], ["Ba", 0.4669, 0.5164, 0.7159], ["Ba", 0.6744, 0.8199, 0.5831], ["Al", 0.9696, 0.4637, 0.3929], ["Ba", 0.3676, 0.7125, 0.1758], ["Ba", 0.0178, 0.987, 0.2627], ["O", 0.1849, 0.7094, 0.9128], ["Al", 0.0251, 0.8712, 0.5777], ["Al", 0.8245, 0.9159, 0.0967], ["O", 0.4591, 0.8197, 0.5871], ["Al", 0.526, 0.6659, 0.9369], ["Ba", 0.9192, 0.406, 0.8832], ["N", 0.1023, 0.1356, 0.4068], ["Al", 0.1349, 0.5254, 0.2466], ["O", 0.8859, 0.4794, 0.264], ["Ba", 0.6454, 0.604, 0.3766], ["N", 0.4242, 0.5921, 0.9905], ["O", 0.1866, 0.8493, 0.1642], ["Ba", 0.4773, 0.1947, 0.6012], ["Ba", 0.7537, 0.7497, 0.8779], ["Ba", 0.7189, 0.3256, 0.3949], ["O", 0.3661, 0.3548, 0.6257], ["N", 0.9582, 0.3325, 0.4535], ["Ba", 0.4048, 0.446, 0.1413], ["Ba", 0.2927, 0.1273, 0.9924], ["Ba", 0.5226, 0.8964, 0.041], ["O", 0.2884, 0.2981, 0.0991], ["O", 0.0199, 0.2831, 0.2321], ["N", 0.8904, 0.1986, 0.8462], ["Ba", 0.6836, 0.1028, 0.8962], ["Al", 0.868, 0.218, 0.6988], ["N", 0.903, 0.5357, 0.5054], ["N", 0.6953, 0.9529, 0.7464], ["O", 0.7371, 0.9696, 0.4528], ["Ba", 0.0724, 0.899, 0.9664], ["Ba", 0.0474, 0.6175, 0.7422], ["O", 0.6041, 0.448, 0.2555], ["O", 0.032, 0.7333, 0.566], ["Ba", 0.2405, 0.377, 0.7892], ["O", 0.0531, 0.4184, 0.6793], ["Al", 0.8171, 0.0024, 0.7049], ["Al", 0.8287, 0.877, 0.3842], ["O", 0.4747, 0.7855, 0.8648], ["Al", 0.078, 0.0263, 0.7058], ["N", 0.5824, 0.1651, 0.4223], ["Al", 0.938, 0.4063, 0.5798], ["O", 0.8782, 0.7977, 0.0409], ["O", 0.3291, 0.0816, 0.53], ["O", 0.3183, 0.6671, 0.5299], ["Ba", 0.2325, 0.2217, 0.2714], ["O", 0.0423, 0.6455, 0.2449], ["O", 0.2787, 0.5711, 0.7734], ["Ba", 0.4568, 0.9463, 0.4056], ["O", 0.8566, 0.1742, 0.3093], ["O", 0.2184, 0.4836, 0.9605], ["O", 0.1807, 0.069, 0.1507], ["N", 0.9588, 0.9416, 0.6893], ["Ba", 0.4655, 0.9515, 0.7447], ["O", 0.9075, 0.6008, 0.875], ["N", 0.2792, 0.5602, 0.2576], ["Al", 0.2045, 0.0278, 0.477], ["O", 0.8342, 0.3511, 0.6468], ["O", 0.2421, 0.9521, 0.3578], ["Al", 0.0476, 0.1845, 0.832], ["O", 0.9207, 0.0005, 0.0695], ["O", 0.6926, 0.9803, 0.0459], ["N", 0.5621, 0.5937, 0.5526], ["Ba", 0.0525, 0.6425, 0.0357], ["O", 0.1141, 0.4653, 0.3726], ["Ba", 0.2867, 0.7648, 0.7033], ["Ba", 0.9334, 0.088, 0.4998], ["O", 0.8337, 0.6968, 0.6475]]}, "run_times": ["r²SCAN and HSE06 on the channel's crystal in our DFT code (4 atoms): 11 s on 16 vCPUs (Intel Xeon).", "melt, quench and vibrations of the glass with PET-MAD, 6 runs (102 atoms): 1,482 to 1,594 s each on 4 vCPUs (AMD EPYC).", "r²SCAN relaxation of the glass in our DFT code, 6 runs (102 atoms): 341 to 949 s each on 16 vCPUs (Intel Xeon).", "levels of the glass in our DFT code, once with HSE06 and twice with dielectric-dependent PBE0, 6 runs (102 atoms): 366 to 526 s each on 16 vCPUs (Intel Xeon).", "melt and quench of the insulator on the channel with PET-MAD, 10 runs (288 atoms): 949 to 1,962 s each on 16 vCPUs (AMD EPYC, Intel Xeon).", "r²SCAN relaxation of the stack in our DFT code, 10 runs (378 atoms): 636 to 1,596 s each on 16 vCPUs (Intel Xeon)."]}